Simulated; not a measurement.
{"formula": "Sr4PdTi3O12", "space_group": "P-1", "property": "relaxed structure and formation energy", "method": {"name": "r²SCAN", "program": "dft", "known_error": "On oxides and halides in our tests, it missed measured formation enthalpies by 0.07 eV per atom and volumes by 1% on average. Its competing phases and elements may have used any of our builds. Put on one zero, their energies agreed within 0.13 meV per atom in nine of ten, but about one magnetic run in fifty ended in another state."}, "notes": ["A learned potential took the relaxation's first steps, and DFT finished it. No distortion of lower symmetry was looked for, except any that an order of spins or orbitals brings, so the crystal may be unstable against one.", "The hull is built from a list of measured and predicted phases of these elements, in the same method. Most of those were relaxed by a learned potential and then loosely by DFT, which in a few left the potential's cell as it was.", "In our tests the cohesive energies of 22 transition metals missed by 0.4 eV per atom on average, and a compound carries its elements' errors in proportion.", "A label such as Sr1 counts that element's sites, in the structure's order.", "In our tests on compounds of Rh, Ir, Pd, Pt or Au with oxygen or a halogen, the gap in r²SCAN was typically 30 to 50% narrower than HSE06's, which may itself be too wide."], "caution": "Some of these results are doubtful; see the notes after them.", "structure": {"cell": {"a": 5.515, "b": 5.515, "c": 7.85, "alpha": 90, "beta": 90.06, "gamma": 90}, "sites": [["Sr", "2i", 0.0004, 0.4999, 0.7481], ["Sr", "2i", 0.4995, 0.9997, 0.2519], ["Pd", "1a", 0, 0, 0], ["Ti", "1b", 0, 0, 0.5], ["Ti", "1e", 0.5, 0.5, 0], ["Ti", "1h", 0.5, 0.5, 0.5], ["O", "2i", -0.0001, 0.9955, 0.2528], ["O", "2i", 0.2205, 0.2853, 0.002], ["O", "2i", 0.2339, 0.7337, 0.5018], ["O", "2i", 0.2663, 0.2339, 0.4982], ["O", "2i", 0.2853, 0.7795, 0.9979], ["O", "2i", 0.5, 0.4963, 0.7497]], "relaxed_in": "r²SCAN", "before_relaxation": {"source": "a guess, made by putting other elements into another crystal's structure, and relaxing or resizing it with learned potentials", "space_group": "P-1", "cell": {"a": 5.517, "b": 5.536, "c": 7.817, "alpha": 90.01, "beta": 90.3, "gamma": 90.04}, "sites": [["Sr", "2i", 0.0057, 0.5007, 0.7479], ["Sr", "2i", 0.4944, 0.9988, 0.2519], ["Pd", "1a", 0, 0, 0], ["Ti", "1b", 0, 0, 0.5], ["Ti", "1e", 0.5, 0.5, 0], ["Ti", "1h", 0.5, 0.5, 0.5], ["O", "2i", 0.0003, 0.9658, 0.2536], ["O", "2i", 0.2262, 0.2801, 0.0166], ["O", "2i", 0.2495, 0.7493, 0.5145], ["O", "2i", 0.2509, 0.2494, 0.4848], ["O", "2i", 0.2799, 0.7735, 0.9833], ["O", "2i", 0.4982, 0.4711, 0.7497]]}}, "values": {"formation_energy_eV_per_atom": -2.998, "energy_above_hull_meV_per_atom": 0, "cohesive_energy_eV_per_atom": 5.97, "band_gap_eV": 1.16, "density_g_per_cm3": 5.51, "volume_Å3_per_atom": 11.94, "magnetic_order": "none", "dimensions_of_bonding": 3, "is_polar": false, "nearest_neighbours_Å": {"Ti–O": 1.94, "Pd–O": 1.98, "Sr–O": 2.6}, "neighbours": {"Sr1 and Sr2": "12 O at 2.60 to 2.97 Å [SrO₁₂ cuboctahedron]", "Pd": "6 O (2 at 1.98 and 4 at 1.99 Å) [PdO₆ octahedron]", "Ti1, Ti2 and Ti3": "6 O at 1.94 to 1.97 Å [TiO₆ octahedron]", "O1": "1 Ti at 1.94 Å, 1 Pd at 1.98 Å (Ti–O–Pd 179°) and 4 Sr (1 at 2.73, 2 at 2.76 and 1 at 2.78 Å)", "O2 and O5": "1 Ti at 1.94 Å, 1 Pd at 1.99 Å (Ti–O–Pd 165°) and 4 Sr (2 at 2.60 to 2.62 and 2 at 2.95 to 2.97 Å)", "O3, O4 and O6": "2 Ti at 1.95 to 1.97 Å (173 to 179° apart) and 4 Sr at 2.66 to 2.86 Å"}, "shortest_distances_of_other_pairs_Å": {"Sr–Ti": 3.37, "Sr–Pd": 3.39, "Sr–Sr": 3.9, "Pd–Ti": 3.9, "Ti–Ti": 3.9}, "lowest_mixture_of_other_formulas": [{"formula": "SrTiO3", "space_group": "I4/mcm", "share_of_atoms": 0.75, "formation_energy_eV_per_atom": -3.454, "structure_is_from": "the Materials Project"}, {"formula": "Sr2Pd3O8", "space_group": "C2/m", "share_of_atoms": 0.15, "formation_energy_eV_per_atom": -1.389, "structure_is_from": "Alexandria"}, {"formula": "Sr7Pd4O15", "space_group": "Pc", "share_of_atoms": 0.1, "formation_energy_eV_per_atom": -1.985, "structure_is_by_analogy": true}], "energy_above_that_mixture_meV_per_atom": -1}, "notes_on_the_results": {"notes": ["The crystal's structure is within 0.1 Å of space group P4/m.", "Through its 12 O, each Sr shares faces with 6 Sr, 2 Pd and 6 Ti, and corners with 12 Sr. Through its 6 O, Pd shares faces with 8 Sr, and corners with 6 Ti. Through its 6 O, Ti1 shares faces with 8 Sr, and corners with 2 Pd and 4 Ti (Ti–O–Ti 173°). Through its 6 O, Ti2 shares faces with 8 Sr, and corners with 4 Pd and 2 Ti (Ti–O–Ti 179°). Through its 6 O, Ti3 shares faces with 8 Sr, and corners with 6 Ti (Ti–O–Ti 173 to 179°).", "The formation energy is relative to fcc Sr (ferromagnetic in r²SCAN, unlike the real metal; the moments lower that metal by about 8 meV per Sr atom), fcc Pd (ferromagnetic in r²SCAN, unlike the real metal; the moments lower that metal by about 10 meV per Pd atom), ω-Ti (lower in r²SCAN than its usual form) and O₂ molecules.", "No moments survive from a start with parallel spins.", "Whether the band gap is direct is left open, since the calculated cell is nearly 4 copies of a smaller one, whose bands it folds together."]}, "run_times": {"relaxation_and_ground_state": ["The learned potential PET-MAD, first guess at the structure, which DFT may not use (20 atoms): 14 s on 4 vCPUs (AMD EPYC).", "r²SCAN single point (20 atoms, 36 k-points, spin-polarised): 9 s on 16 vCPUs (AMD EPYC).", "r²SCAN relaxation, 3 runs (20 atoms): from 11 s (36 k-points, 4 steps) to 17 s (150 k-points, 3 steps) on 16 vCPUs (AMD EPYC), summing to 45 s.", "r²SCAN single point with band energies, 2 runs (20 atoms, 36 k-points): 12 s (bands at 84 k-points) and 14 s (bands at 143 k-points) on 16 vCPUs (AMD EPYC).", "r²SCAN single point with band energies, 2 runs (20 atoms, 36 k-points, bands at 15 k-points): 16 to 18 s each on 4 vCPUs (AMD EPYC).", "Together these used 25 vCPU-minutes."]}}